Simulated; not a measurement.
{"formula": "C6H9Cl3N2O5Sn", "space_group": "P-1", "property": "Bader charges", "method": {"name": "r²SCAN+rVV10, with Bader's analysis of the density", "program": "our DFT code", "known_error": "In our tests on over 100 crystals, our DFT code's and VASP's mean charges of an element differed by 0.01 e in the median, and by about 0.3 e at most, in perchlorates, where our DFT code's match a calculation with all the electrons."}, "notes": ["Sites are numbered by element in the order of the structure's list, and are given only where an element's atoms differ by 0.05 e or more.", "A Bader charge is not an oxidation state: in a salt it's usually smaller, and in an alloy it also counts how the atoms share the space.", "Our own script averages the atoms' charges, and gives any maximum of the density on a bond between two like atoms of a non-metal or metalloid to those atoms.", "The values leave out spin–orbit coupling.", "The remaining notes are on the crystal's structure and ground state.", "In a crystal of molecules, the gap in r²SCAN+rVV10 was typically 35 to 45% narrower than by G₀W₀ in our tests."], "structure": {"cell": {"a": 7.348, "b": 7.945, "c": 11.236, "alpha": 81.25, "beta": 83.23, "gamma": 86.16}, "sites": [["N", "2i", 0.1964, 0.3231, 0.426], ["N", "2i", 0.2364, 0.5768, 0.3356], ["H", "2i", 0.0467, 0.4009, 0.1744], ["H", "2i", 0.1421, 0.2139, 0.8569], ["H", "2i", 0.2028, 0.2255, 0.2087], ["H", "2i", 0.1767, 0.1964, 0.4405], ["H", "2i", 0.2581, 0.6741, 0.2659], ["H", "2i", 0.2272, 0.3637, 0.6074], ["H", "2i", 0.2797, 0.6931, 0.4903], ["H", "2i", 0.2849, 0.4219, 0.1311], ["H", "2i", 0.3707, 0.2196, 0.8542], ["Sn", "2i", 0.3035, 0.9301, 0.7729], ["C", "2i", 0.1587, 0.8039, 0.0183], ["C", "2i", 0.1834, 0.3634, 0.2011], ["C", "2i", 0.2043, 0.4197, 0.3176], ["C", "2i", 0.226, 0.4184, 0.5138], ["C", "2i", 0.2516, 0.5795, 0.4561], ["C", "2i", 0.3694, 0.8033, 0.0196], ["O", "2i", 0.0665, 0.745, 0.1121], ["O", "2i", 0.0967, 0.8681, 0.9187], ["O", "2i", 0.2665, 0.1813, 0.8163], ["O", "2i", 0.4345, 0.7405, 0.1134], ["O", "2i", 0.4603, 0.871, 0.9221], ["Cl", "2i", 0.0732, 0.0043, 0.6387], ["Cl", "2i", 0.3396, 0.6359, 0.7448], ["Cl", "2i", 0.431, 0.9728, 0.3529]], "relaxed_in": "r²SCAN+rVV10", "starting_structure": "a measured one from the Crystallography Open Database"}, "values": {"mean_charges_e": {"N": -1.34, "H": 0.32, "Sn": 2.37, "C": 0.91, "O": -1.25, "Cl": -0.61}, "charges_of_unlike_sites_e": {"H1": 0.08, "H2": 0.67, "H3": 0.08, "H4": 0.5, "H5": 0.53, "H6": 0.15, "H7": 0.15, "H8": 0.07, "H9": 0.67, "C1": 1.75, "C2": 0.02, "C3": 1.11, "C4": 0.41, "C5": 0.42, "C6": 1.75, "O1": -1.24, "O2": -1.24, "O3": -1.29, "O4": -1.24, "O5": -1.24}, "mean_basin_volumes_Å3": {"N": 13.9, "H": 4.4, "Sn": 11.3, "C": 8.3, "O": 16.4, "Cl": 32.6}}, "ground_state": {"method": "r²SCAN+rVV10", "program": "our DFT code", "energy_above_hull_meV_per_atom": 133, "magnetic_order": "none"}, "notes_on_the_results": {"notes": ["The basins leave out 4% of the cell, where the density is under 0.001 electrons per bohr³."]}, "run_times": {"this_property": ["Our DFT code, r²SCAN+rVV10 single point with Bader charges (52 atoms, 72 k-points): 58 s on 16 vCPUs (Intel Xeon)."]}}